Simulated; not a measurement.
{"formula": "Hf3CSb", "space_group": "Cmcm", "property": "Bader charges", "method": {"name": "r²SCAN, with Bader's analysis of the density", "program": "our DFT code", "known_error": "In our tests on over 100 crystals, our DFT code's and VASP's mean charges of an element differed by 0.01 e in the median, and by about 0.3 e at most, in perchlorates, where our DFT code's match a calculation with all the electrons."}, "notes": ["A Bader charge is not an oxidation state: in a salt it's usually smaller, and in an alloy it also counts how the atoms share the space.", "Our own script averages the atoms' charges, and gives any maximum of the density on a bond between two like atoms of a non-metal or metalloid to those atoms.", "Electrons between the atoms, as in an electride, count as an atom's unless the density has a maximum there.", "The values leave out spin–orbit coupling."], "values": {"mean_charges_e": {"Hf": 1.35, "C": -2.29, "Sb": -1.74}, "mean_basin_volumes_Å3": {"Hf": 15.4, "C": 14.7, "Sb": 28.9}}, "structure": {"cell": {"a": 3.525, "b": 11.49, "c": 8.88}, "sites": [["Hf", "4c", 0, 0.046, 0.25], ["Hf", "8f", 0, 0.3751, 0.0488], ["C", "4a", 0, 0, 0], ["Sb", "4c", 0, 0.7459, 0.25]], "relaxed_in": "r²SCAN", "starting_structure": "a calculated one from the Alexandria database"}, "ground_state": {"method": "r²SCAN", "program": "our DFT code", "energy_above_hull_meV_per_atom": 0, "magnetic_order": "none"}, "run_times": {"this_property": ["Our DFT code, r²SCAN single point with Bader charges (10 atoms, 576 k-points): 61 s on 4 vCPUs (AMD EPYC)."]}}